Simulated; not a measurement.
{"material": "In₀.₉₃₇₅Ga₀.₀₆₂₅P₀.₈₇₅Sb₀.₁₂₅/Si₀.₀₆₂₅Ge₀.₈₁₂₅Sn₀.₁₂₅ on InP(110)", "family": "junctions between semiconductors of different families", "design": {"substrate": "InP", "face": "110", "first": "In0.9375Ga0.0625P0.875Sb0.125", "second": "Si0.0625Ge0.8125Sn0.125"}, "method": "VASP, version 6.6.1. Each layer is strained to the substrate's lattice and relaxed in r²SCAN+rVV10, an alloy as one quasirandom cell of 32 atoms. Its band edges are HSE06's, plus the shift that spin–orbit coupling gives the valence edge at Γ in r²SCAN. An alloy's conduction edge is the centre of its lowest valley, by our own unfolding of the cell's states. A cubic alloy's valence edge comes from the centre of its cell's three top levels, which our own code splits again by the standard three-band formula, with the parent crystals' calculated splitting under that strain and the cell's own strength of spin–orbit coupling. A superlattice of the two, of 24 to 128 atoms and relaxed in r²SCAN, lines them up by the electrostatic potential at its inner atoms. Our own optimiser moves the atoms, and a step whose electrons don't converge is discarded and repeated with another algorithm.", "check_against_measurements": {"summary": "Against 14 measured junctions between families, the barrier for holes missed by 0.38 eV on average and by up to 0.75. Ten have germanium or its tin alloy as one side, six of them from one laboratory, and all ten steps came out too large in size. Only two join a III–V to a II–VI, and both came out about 0.2 eV too small. The other two, with silicon and copper chloride, came out 0.6 eV too small, and silicon-rich layers were left out of these rules after that was seen. Ten were measured on (001), where the offset depends on the interface's make-up, and all were calculated on (110). Barriers for electrons missed by 0.34 on average, their changes were no better than predicting none, and the gaps weren't scored.", "properties": {"barrier for holes": {"bar": "missed, with values 0.38 eV off on average against a bar of 0.34, though its error in a change is 0.17 where predicting no change has 0.49", "least_change_taken_as_resolved": "0.65 eV"}}, "failed": {"barrier for electrons": "an error in a change of 0.34 eV, against a bar of 0.17 and 0.33 for predicting no change"}}, "no_result": "In HSE06 the s-like conduction state of Si₀.₀₆₂₅Ge₀.₈₁₂₅Sn₀.₁₂₅ lies below the top of its valence band, even without spin–orbit coupling, so it has no ordinary band edges.", "run_times": ["r²SCAN+rVV10 relaxation of a strained layer in VASP, 2 runs (32 atoms): 1,870 to 2,169 s each on 16 vCPUs (AMD EPYC, Intel Xeon).", "r²SCAN and HSE06 levels of a strained layer in VASP, 2 runs (32 atoms): 2,414 to 5,094 s each on 16 vCPUs (AMD EPYC).", "r²SCAN levels of a strained layer, without and with spin–orbit coupling, in VASP, 2 runs (32 atoms): 709 to 1,103 s each on 16 vCPUs (AMD EPYC).", "r²SCAN relaxation of the superlattice in VASP (128 atoms): 3,253 s on 60 vCPUs (AMD EPYC)."]}